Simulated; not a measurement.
{"formula": "Ba2NiReO6", "space_group": "Fm-3m", "property": "magnetic moments under pressure", "method": {"name": "r²SCAN+U (U = 2.4 eV on Ni), from cells of slightly less and more volume with the shape and atoms relaxed, at 0 K", "program": "dft", "known_error": "In our tests of r²SCAN on three strongly magnetic metals, the net moment's fall with pressure was within 12% of the measured one in two of them, but three times too small in YFe₂, and in 29 crystals whose d ln m/d ln V was 1 or more, another meta-GGA found no magnetic order in half, and typically differed by a factor of two in the rest."}, "notes": ["The values leave out spin–orbit coupling.", "The remaining notes are on the crystal's structure and ground state.", "The magnetic orders were compared without spin–orbit coupling, which is strong on Re, and can change which is lowest.", "r²SCAN+U can choose the wrong magnetic order, or give one to a crystal that really has none."], "caution": "Some of these results are doubtful; see the notes after them.", "structure": {"cell": {"a": 8.061}, "sites": [["Ba", "8c", 0.25, 0.25, 0.25], ["Ni", "4a", 0, 0, 0], ["Re", "4b", 0.5, 0.5, 0.5], ["O", "24e", 0.2611, 0, 0]], "relaxed_in": "r²SCAN+U (U = 2.4 eV on Ni)", "starting_structure": "a calculated one from the Materials Project"}, "values": {"hydrostatic_bulk_modulus_GPa": 146}, "ground_state": {"method": "r²SCAN+U", "program": "dft", "energy_above_hull_meV_per_atom": 29, "magnetic_order": "ferromagnetic"}, "notes_on_the_results": {"notes": ["With 2% less and more volume (steps of 0.02 in ln V), and the shape and atoms relaxed, in the same magnetic order, the pressure changes by +3.07 and −2.78 GPa, which is a bulk modulus of 146 GPa.", "The integral of the spin density's size, which is 0.31 μB per atom, changes by +0.01% when squeezed and by −0.01% when stretched, so d ln m/d ln V is 0.00. The net moment doesn't change.", "Its elastic constants didn't settle whether the structure is mechanically stable, and these results are for it with its symmetry kept.", "The remaining notes are on the crystal's structure and ground state.", "The lowest calculated mixture of competing phases rests on the fitted energy of Ni, with which that metal's compounds are usually off by 0.1 eV for each of its atoms, and seldom by over 0.3. Alloys and other metal-rich compounds of Ni are left out in r²SCAN+U, and one of them might lower the mixture.", "The Re ions lie on a symmetry axis and, by a rough count from the net moment, may have their d level partly filled. Uniform strains that split it led to no clearly lower state, but no run started from a Jahn–Teller distortion that alternates from ion to ion. So r²SCAN+U could have missed a gap that needs such a distortion, or an order of the orbitals or charges.", "The crystal comes out as a metal with its U, which suits insulators: a U favours moments, and an order of charges or orbitals that would open a gap can be missed.", "Spin–orbit coupling takes the ground state's density of states at the Fermi level from 0.49 to 0.32 per eV per atom."]}, "run_times": {"this_property": ["r²SCAN+U relaxation in a fixed cell, 3 runs (10 atoms, 9×9×9 k-mesh, spin-polarised): from 10 s (1 step) to 14 s (3 steps) on 16 vCPUs (AMD EPYC), summing to 38 s."]}}